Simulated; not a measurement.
{"formula": "La6MoO12", "space_group": "R-3", "property": "point defect", "of": {"defect": "interstitial La"}, "method": {"name": "HSE06 supercell at one k-point, with the atoms held where r²SCAN left them after a search in PBEsol, and corrected for its size", "program": "VASP 6.6.1, with our DFT code for the band gap and the permittivities, and pydefect 0.10.1 for the correction", "known_error": "This sort of defect wasn't checked systematically, but donors' levels deeper than 0.1 eV were 0.3 eV from measured ones on average, and anion vacancies' 0.5 eV."}, "notes": ["Charges from +3 to +1 were calculated, in a supercell of 57 atoms whose images lie 9.9 Å apart. There, at one mean-value k-point, away from Γ, VASP relaxed nine defect structures with PBEsol, and then, with r²SCAN, the best at each charge that the defect held. A relaxation stops, often at its first step in the second functional, once it is predicted to gain under 4 meV more in the first or 8 meV in the second, and that gain is counted. One that runs out of steps may have up to 50 meV left. The size correction (after Kumagai and Oba) uses a static permittivity of 22 to 36 by axis.", "Where La has a partly filled d or f shell, its levels are less sure, since its structures and spins come from semilocal functionals, and a hybrid too can misplace such a shell.", "Each charge's spin was chosen at a k-point that splits degenerate levels, and in PBEsol unless another came close there, so a higher one may be the true one. Only its likeliest places were calculated, so a lower one may have been missed. Only the nearest neighbours are listed, so longer bonds may be left out.", "In such a compound of Mo, HSE06's gap may be too wide as well as too narrow, and the levels' depths err with it.", "The remaining notes are on the crystal's structure and ground state.", "The gap in r²SCAN is typically 20 to 30% too narrow, by our tests."], "caution": "Some of these results are doubtful; see the notes after them.", "structure": {"cell": {"a": 10.294, "c": 9.939}, "sites": [["La", "18f", 0.0482, 0.2566, 0.6486], ["Mo", "3a", 0, 0, 0], ["O", "18f", 0.0375, 0.2277, 0.4046], ["O", "18f", 0.0403, 0.1754, 0.8939]], "relaxed_in": "r²SCAN", "starting_structure": "a calculated one from the Alexandria database"}, "values": {"host_band_gap_eV": 3.72, "stable_charges": [3, 2, 1, 0], "further_charges_may_be_stable": true, "transition_levels": [{"charges": "+3/+2", "above_valence_band_eV": 2.43, "below_conduction_band_eV": 1.3}, {"charges": "+2/+1", "above_valence_band_eV": 2.91, "below_conduction_band_eV": 0.81}, {"charges": "+1/0", "above_valence_band_eV": null, "below_conduction_band_eV": null}]}, "ground_state": {"method": "r²SCAN", "program": "our DFT code", "energy_above_hull_meV_per_atom": 8, "magnetic_order": "none"}, "notes_on_the_results": {"notes": ["VASP then ran HSE06 on three of the defect's structures and on the perfect cell, with the atoms held. Those are the states that were stable in r²SCAN or might become so, with any other spin that lay lowest in PBEsol but that neither of the two could hold, and the hybrid hasn't tested any other charge. The valence-band top is the perfect cell's highest level, moved by r²SCAN's step from its k-point to the true top, and the gap of 3.7 eV is HSE06's by our DFT code.", "As the Fermi level rises through the gap, the defect's charge goes from +3 to +2, then +1, then 0. (+3/+2) lies 2.43 eV above the valence-band top and 1.30 eV below the conduction-band bottom. (+2/+1) lies 2.91 eV above the valence-band top and 0.81 eV below the conduction-band bottom. (+1/0) isn't settled: at a charge of 0, its electron might trap itself in so polar a crystal, and no distortion that would trap it was calculated. It isn't known whether the defect can turn negative.", "Counting from the valence-band top, the study from r²SCAN's energies, in the same gap, has (+3/+2) at 2.55 eV; (+2/+1) at 3.01 eV; (+1/0) not settled.", "At a charge of +3, it has 6 O at 2.36 to 2.40 Å. At a charge of +2, with one unpaired electron and 78% of the atoms' spin on one Mo, it has 6 O at 2.35 to 2.45 Å. At a charge of +1, it has 6 O at 2.27 to 2.65 Å, and one Mo atom has moved 0.9 Å away from it."]}, "run_times": {"this_property": ["Our DFT code, r²SCAN single point (19 atoms, 54 k-points): 9 s on 4 vCPUs (Intel Xeon 6975P-C).", "Our DFT code, HSE06 single point with band energies (19 atoms, 54 k-points, bands at 2 k-points): 2.5 min on 16 vCPUs (AMD EPYC).", "Our DFT code, r²SCAN single point with band energies (19 atoms, 81 k-points, bands at 4 k-points): 19 s on 4 vCPUs (Intel Xeon Platinum 8488C).", "Our DFT code, r²SCAN DFPT Γ-point phonons, permittivity and Born charges with their ground state (19 atoms, 54 k-points, further k-points of its own for the field's response): 2.0 min on 4 vCPUs (Intel Xeon 6975P-C).", "pydefect, finite-size charge corrections, 15 runs: 2 to 3 s each on 4 vCPUs (AMD EPYC), summing to 42 s.", "Its runs, timed or not, include those on the perfect crystal, and the semilocal search for the defect's structures."]}}